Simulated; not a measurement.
{"fragment": "EtCpH", "formula": "C7H10", "abbreviations": {"EtCpH": "1-ethylcyclopentadiene, C7H10"}, "face": "δ-Ni₂Si(100)", "about": "Part of a network of reactions for the thermal atomic layer deposition of Ni2Si on itself. The slab was cut from the crystal at rev-vdW-DF2's lattice (a = 5.016, b = 3.715, c = 7.040 Å), and is 6.9 Å thick, with its lowest 44% of atoms held and Ni outermost. In rev-vdW-DF2 it had the lowest surface energy, by only 1 to 3%, of 57 endings of 9 low-index faces that aren't polar, each in its smallest cell, at chemical potentials midway between those of the film's equilibria with its two neighbouring solids. In rev-vdW-DF2's tests of this slab with Cl, CO and an adatom, a finer k-mesh than the energies' moved an energy of adsorption by up to 0.007 eV (0.5%), a wider cell (where the site was the same) by 0.009 eV (0.7%), and more held layers by 0.07 eV (5.0%), where the percentages are of those energies' mean size. The film is taken to be this form of the crystal, though it may grow in another, or be amorphous.", "method": "Plane-wave PAW DFT. rev-vdW-DF2 made the structures and vibrations, from starts that learned potentials proposed, and r²SCAN+rVV10, optB88-vdW and RPBE are single points on those structures. optB88-vdW is close kin to rev-vdW-DF2, so their agreement shows little, and RPBE has no dispersion, so it binds large fragments too weakly. A star marks what is adsorbed. Each fragment is alone in its cell on a clean face, where a film that grows is crowded and rough. Energies are electronic, with no zero-point energy unless they say so. The slab is Ni48Si24, with its lowest 32 atoms held, in a cell of 1.05 nm² by 25 Å, with a dipole correction. Its k-mesh is 2×2 shifted for structures and 3×3 for energies, which are extrapolated from a Gaussian smearing of 0.2 eV. Each energy had a search for lower electronic states. rev-vdW-DF2's also tested for a magnet, and the other methods have spin only where it found one. Free molecules and solids were relaxed in rev-vdW-DF2 too, in cells and meshes of their own, and each method has one cutoff for them and the slab. Atoms count as bonded within 1.22 times the sum of their covalent radii plus 0.1 Å, and hollows of different stacking aren't told apart. Wavenumbers are with the slab held still, so by the reduced mass the stretch of a bond to one of its atoms is too low, by up to about half where that atom is much the lighter.", "search": "The learned potential PET-MAD relaxed 112 starts, which were made by docking it at random sites. It then tried 96 changes to the lowest. Another learned potential relaxed 144 more starts. DFT relaxed 5 of the proposed structures.", "known_errors": ["Against 9 binding energies of H, O and small molecules on Ru, Rh and Ir, derived from measurements, the mean absolute error was 0.33 eV (29% of the mean size) in rev-vdW-DF2, 0.49 (43%) in r²SCAN+rVV10, 0.33 (29%) in optB88-vdW and 0.29 (25%) in RPBE. In rev-vdW-DF2, all of them were too strong. RPBE's error is mostly that of NH₃ and two alkanes, which it binds too weakly or not at all. In rev-vdW-DF2, 7 differences between them of over 0.2 eV (0.61 on average) were 25% off, and 100% had the right sign. So rev-vdW-DF2 missed our pass mark (0.2 eV and 25%, with differences under 50% off and 85% right in sign). Trends between faces are barely tested. No measured case had a halogen, a precursor or a large ligand, or was on Mo or a compound.", "A random 75 early fragments were searched again, about three times as hard and from another seed. In rev-vdW-DF2 that found a state over 0.1 eV lower (3% of a mean formation energy) in 6 of them, by at most 0.8 eV. The larger ones among them had had about 50 to 65 starts on PET-MAD, where later ones have 112."], "first_starts_that_became_something_else_on_PET-MAD": {"cyclo[C(CH2CH3)CH2CHCCH]* + H*": 1}, "adsorption_energy_eV": {"reaction": "EtCpH(g) → EtCpH*", "rev-vdW-DF2": -2.24, "r²SCAN+rVV10": -2.5, "optB88-vdW": -2.19, "RPBE": -0.75, "range": "1.75 eV, 91% of their mean size (0.31 eV without RPBE)", "signs": "agree"}, "formation_energy_eV": {"reaction": "7 CH4(g) → EtCpH* + 9 H2(g)", "rev-vdW-DF2": 4.87, "r²SCAN+rVV10": 5.53, "optB88-vdW": 4.89, "RPBE": 7.2, "range": "2.33 eV, 41% of their mean size (0.66 eV without RPBE)", "signs": "agree"}, "desorption": {"about": "Whole, by detailed balance with an ideal gas, assuming that every collision sticks with no barrier, on 15 sites a nm². It may react sooner. The adsorbate's atoms vibrate harmonically on a rigid slab, with imaginary modes and those under 50 cm⁻¹ raised to that, which understates the entropy of what is loosely bound.", "°C": [200, 300, 400], "rev-vdW-DF2_zero_point_change_on_adsorbing_eV": 0.02, "free_energy_of_adsorption_at_10_Pa_eV": {"rev-vdW-DF2": [-0.79, -0.49, -0.2], "r²SCAN+rVV10": [-1.05, -0.75, -0.46], "optB88-vdW": [-0.74, -0.45, -0.16], "RPBE": [0.7, 0.99, 1.28]}, "log10_rate_constant_per_s": {"rev-vdW-DF2": [-4.5, -0.5, 2.3], "r²SCAN+rVV10": [-7.2, -2.7, 0.4], "optB88-vdW": [-4.0, -0.1, 2.7], "RPBE": [11.3, 12.6, 13.4], "range": [18.5, 15.3, 13.0], "range_without_RPBE": [3.2, 2.6, 2.3]}}, "in_rev-vdW-DF2": {"bonded": "C to 1 Ni (×4)", "bonds_to_the_slab_Å": {"C8–Ni(s)": [2.1], "C9–Ni(s)": [2.1], "C11–Ni(s)": [2.13], "C13–Ni(s)": [2.08]}, "own_bonds_Å": {"C1–C5": 1.53, "C5–C8": 1.52, "C8–C9": 1.42, "C9–C11": 1.49, "C11–C13": 1.41, "C8–C15": 1.53, "C13–C15": 1.52}, "bader_charge_e": -0.19, "bader_charges_e": {"C1": 0.02, "C5": 0.06, "C8": -0.1, "C9": -0.12, "C11": -0.11, "C13": -0.12, "C15": 0.03}, "work_function_eV": {"clean": 4.95, "with_it": 4.2}, "d_band_centre_of_the_bonded_atoms_when_clean_eV": -1.34, "largest_move_of_a_slab_atom_Å": 0.32, "wavenumbers_cm-1": "59 84 111 117 156 207 229 261 300 349 405 428 557 605 728 742 749 791 826 876 887 939 953 958 1040 1042 1053 1118 1129 1196 1234 1251 1283 1310 1357 1360 1404 1412 1417 1440 1442 2867 2876 2934 2948 2950 3000 3003 3068 3073 3091", "poses_and_their_eV_above_it_on_the_structures_mesh": [["C to 1 Ni (×4)", 0.0], ["C to 1 Ni (×4)", 0.04], ["C to 1 Ni (×4)", 0.05], ["C to 1 Ni (×4)", 0.15], ["C to 1 Ni (×5); H to 1 Ni", 0.43]], "structure_Å": "C1 0.00 0.00 2.65; H2 0.06 -1.07 2.92; H3 -0.75 0.47 3.30; H4 -0.38 0.06 1.62; C5 1.35 0.69 2.79; H6 1.26 1.76 2.51; H7 1.64 0.68 3.87; C8 2.50 0.06 2.04; C9 3.76 0.69 1.87; H10 3.96 1.72 2.17; C11 4.84 -0.33 1.87; H12 5.86 -0.07 2.14; C13 4.26 -1.61 1.98; H14 4.79 -2.47 2.39; C15 2.77 -1.44 2.21; H16 2.12 -2.11 1.62; H17 2.56 -1.69 3.27; Ni(s) 2.64 0.87 0.11; Ni(s) 5.11 -1.46 0.09"}, "run_times": ["a search for a fragment's poses with the learned potential PET-MAD (89 atoms): 1,092 s on 16 vCPUs (Intel Xeon).", "relaxations with a learned potential, and not DFT (89 atoms): 34 s on one shared H100.", "rev-vdW-DF2 relaxation of a slab, 6 runs (72 to 89 atoms): 23 to 1,051 s each on 16 vCPUs (AMD EPYC, Intel Xeon).", "rev-vdW-DF2 single point on a slab, with a search for lower electronic states, 3 runs (72 to 89 atoms): 17 to 219 s each on 16 vCPUs (AMD EPYC).", "r²SCAN+rVV10 single point on a slab, with a search for lower electronic states, 2 runs (72 to 89 atoms): 100 to 163 s each on 16 vCPUs (AMD EPYC).", "optB88-vdW single point on a slab, with a search for lower electronic states, 2 runs (72 to 89 atoms): 37 to 77 s each on 16 vCPUs (AMD EPYC).", "RPBE single point on a slab, with a search for lower electronic states, 2 runs (72 to 89 atoms): 30 to 103 s each on 16 vCPUs (AMD EPYC, Intel Xeon).", "rev-vdW-DF2 force constants of an adsorbate by finite differences in the DFT code, 3 runs (89 atoms): 411 to 826 s each on 16 vCPUs (AMD EPYC, Intel Xeon)."]}